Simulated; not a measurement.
{"formula": "Fe2O(BO3)", "space_group": "P2_1/c", "property": "altermagnetism and spin splitting", "method": {"name": "r²SCAN+U (U = 2.5 eV on Fe)", "program": "dft", "known_error": "Its classing of a given order agreed with a second analysis for all 137 antiferromagnets in our tests, so it is as sure as the calculated order and structure."}, "notes": ["The remaining notes are on the crystal's structure and ground state.", "In our tests on oxides, the gap in r²SCAN with a U missed measured ones by 0.5 eV on average, and was about as often too wide as too narrow.", "r²SCAN+U can choose the wrong magnetic order, or give one to a crystal that really has none.", "With a U, an order of the d orbitals can distort a crystal far more than it really does."], "caution": "Some of these results are doubtful; see the notes after them.", "structure": {"cell": {"a": 3.13, "b": 9.356, "c": 10.026, "beta": 108.17}, "sites": [["Fe", "4e", 0.0502, 0.1027, 0.3118], ["Fe", "4e", 0.3216, 0.6177, 0.5659], ["B", "4e", 0.36, 0.1672, 0.6297], ["O", "4e", 0.1341, 0.5041, 0.3869], ["O", "4e", 0.2413, 0.2432, 0.5041], ["O", "4e", 0.3695, 0.0233, 0.6294], ["O", "4e", 0.4715, 0.2414, 0.7568]], "relaxed_in": "r²SCAN+U (U = 2.5 eV on Fe)", "starting_structure": "a calculated one from the Materials Project"}, "values": {"is_altermagnet": false, "largest_spin_moment_within_a_sphere_μB": 3.95, "best_other_order_less_best_altermagnet_meV_per_magnetic_atom": -0.6}, "ground_state": {"method": "r²SCAN+U", "program": "dft", "energy_above_hull_meV_per_atom": 25, "magnetic_order": "antiferromagnetic"}, "notes_on_the_results": {"notes": ["In the calculated order, spins are parallel out to 2.96 Å, and opposed in all of the Fe2–Fe2 pairs at 3.00 Å and in all of the Fe1–Fe1 pairs at 3.13 Å. An element's sites are numbered as they come in the structure. The real crystal's pattern can be another.", "It isn't an altermagnet, since a translation takes one spin's atoms to the other's, which makes the two spins' bands the same at every k-point. Of the orders that were searched, the best altermagnet lies within 1 meV per Fe of it, which is too close to rank. That compares the best order of each sort on the structure and k-points of the search's rougher runs, and so leaves out what each gains by relaxing.", "The remaining notes are on the crystal's structure and ground state.", "The crystal's relaxation began in space group Pnma with 28 atoms in the primitive cell, and didn't keep that symmetry.", "The crystal lies 25 meV per atom above another structure of this formula, one from the Materials Project in space group P2_1/c too but with its atoms arranged differently.", "In rougher runs, whose k-points may differ, another magnetic order has nearly the lowest one's energy, and a gap in r²SCAN+U that is about 0.6 eV narrower."]}}